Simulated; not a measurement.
{"material": "amorphous Zr₅₈Ti₃₀Si₁₂ oxide", "nominal_atomic_percent": {"O": 66.67, "Si": 4.0, "Ti": 10.0, "Zr": 19.33}, "how_its_cells_were_made": "The learned potential PET-MAD-S 1.6 cooled 6 melts of about 100 atoms (starting temperature 3400 to 4000 K) at 76 to 89 K/ps, with its pressure corrected to DFT's, to 45% of their starting temperature, and then to 300 K in a few ps. VASP, in r²SCAN+rVV10 without spin, then relaxed each glass's atoms and volume at 0 K. Springs kept the hot anions from pairing. So fast a quench leaves more disorder than a real glass has, and the composition may really crystallise or unmix.", "cell": "Number 6 of 6. One cell's values scatter about the glass's.", "atoms_in_the_cell": {"O": 68, "Si": 4, "Ti": 10, "Zr": 20}, "structure": {"method": "A learned potential's quench, last relaxed in r²SCAN+rVV10 by our DFT code.", "cubic_cell_side_angstrom": 10.758, "positions_angstrom": {"O": [[7.92, 2.54, 0.25], [2.3, 8.59, 9.64], [10.51, 2.11, 7.98], [9.76, 9.37, 4.03], [3.56, 6.62, 8.62], [9.05, 4.82, 6.07], [4.24, 9.48, 3.66], [4.23, 3.53, 5.2], [6.14, 5.88, 6.76], [1.73, 3.58, 6.27], [9.02, 7.19, 2.15], [0.86, 6.47, 9.71], [0.29, 1.92, 0.9], [0.74, 6.51, 1.49], [7.05, 6.47, 3.73], [10.14, 4.27, 0.81], [8.98, 9.57, 7.83], [9.36, 0.73, 9.76], [10.43, 8.81, 10.29], [7.93, 6.45, 9.8], [6.83, 3.25, 6.28], [9.16, 4.82, 3.33], [7.62, 1.02, 7.55], [7.87, 8.37, 5.62], [5.5, 6.63, 0.09], [5.99, 10.17, 6.16], [3.17, 8.35, 6.76], [6.54, 1.0, 1.89], [6.33, 4.58, 9.35], [5.21, 3.18, 0.39], [3.3, 2.27, 9.86], [8.62, 2.41, 2.78], [1.82, 9.87, 4.94], [4.47, 3.1, 2.64], [6.65, 3.92, 3.74], [10.7, 0.99, 3.32], [3.74, 0.87, 1.6], [5.01, 7.62, 5.24], [8.85, 4.06, 8.75], [0.76, 8.61, 7.52], [6.87, 9.78, 3.35], [5.1, 1.46, 7.44], [3.64, 3.66, 7.85], [5.17, 1.29, 4.41], [3.03, 7.26, 0.87], [9.06, 10.54, 1.38], [10.51, 7.02, 4.91], [2.51, 1.92, 3.99], [4.38, 5.79, 3.21], [2.19, 0.95, 6.91], [10.42, 2.98, 4.79], [10.26, 0.07, 6.15], [1.17, 4.71, 3.52], [7.32, 9.53, 9.78], [5.14, 9.41, 0.89], [0.94, 9.22, 1.63], [2.33, 4.21, 1.09], [3.62, 5.69, 6.04], [5.68, 8.13, 8.31], [2.08, 7.46, 3.71], [6.0, 1.06, 9.71], [1.06, 5.9, 7.0], [4.13, 10.0, 8.89], [0.89, 3.78, 9.51], [9.12, 7.08, 7.62], [1.33, 0.44, 9.41], [7.91, 1.28, 4.95], [7.31, 5.15, 1.31]], "Si": [[6.72, 5.67, 10.54], [4.05, 2.38, 4.04], [8.14, 5.94, 2.66], [3.24, 4.17, 6.37]], "Ti": [[1.3, 7.89, 0.3], [6.26, 1.5, 6.02], [1.73, 7.07, 8.09], [3.57, 2.54, 0.96], [0.88, 4.97, 0.12], [3.08, 8.6, 4.77], [4.68, 7.08, 7.19], [6.38, 8.89, 4.88], [9.35, 0.64, 7.7], [5.09, 10.42, 2.32]], "Zr": [[6.65, 3.05, 1.91], [9.71, 2.86, 9.95], [6.0, 10.29, 8.23], [5.56, 5.48, 4.72], [2.29, 9.99, 8.01], [10.69, 7.88, 3.07], [9.8, 8.64, 6.12], [8.31, 3.32, 4.81], [8.67, 0.24, 3.33], [4.35, 8.12, 10.2], [5.17, 2.82, 9.06], [2.63, 5.87, 2.47], [7.95, 5.42, 7.7], [10.58, 3.08, 2.63], [1.03, 1.01, 5.03], [0.16, 10.75, 0.39], [1.81, 2.38, 8.33], [0.24, 4.99, 5.37], [7.54, 0.51, 0.13], [8.83, 8.22, 9.31]]}}, "density": {"method": "The volume that VASP's r²SCAN+rVV10 gave after the learned potential's quench.", "known_error": "It was 4% from the measured density (root mean square) in 45 oxide glasses and dense films.", "g_per_cm3": 4.67}, "thermal_conductivity": {"method": "Calculated by the harmonic theory of Allen and Feldman, in r²SCAN+rVV10 without spin, by our plane-wave PAW DFT code. That relaxed the cell's atoms again at its volume, to 0.003 eV/Å, and found its force constants by perturbation theory, at 500 eV and Γ. They were interpolated to 4×4×4 wavevectors, with the long-ranged forces of the Born charges. A mode's diffusivity sums its couplings to the others by the heat flux, and we gave that sum's delta function a Gaussian's standard deviation of 1.2 meV, which is four spacings of the lower half of the modes. The modes have Bose–Einstein statistics, and the structure is frozen at every temperature. Anharmonicity, the long free paths of sound waves, any electrons' heat and a film's interfaces are left out.", "known_error": "It usually reads low, and it failed its check on films. For about 55 bulk oxide glasses at room temperature, it gave a median 0.8 of the measured value, and 0.65 to 1.1 for eight in ten. About a quarter of those were measured as diffusivities, which we multiplied by our own heat capacities. For 19 oxide and nitride films the median was 0.8 too, but that range was 0.5 to 1.6, and it predicted the changes between one laboratory's films no better than assuming none. In–Zn and In–Ga–Zn oxides read 0.45 to 0.75, and no oxide of Hf or Zr could be checked. Other temperatures are nearly unchecked, and the cold values can be much lower still, as Si₃N₄'s was at 100 K.", "at_300_k_w_per_m_k": 0.998, "along_x_y_and_z_at_300_k_w_per_m_k": [0.91, 1.01, 1.07], "by_temperature_w_per_m_k": {"100 K": 0.463, "150 K": 0.671, "200 K": 0.82, "250 K": 0.924, "300 K": 0.998, "400 K": 1.09, "500 K": 1.14, "600 K": 1.17}}, "dielectric_response": {"method": "Perturbation theory in r²SCAN+rVV10 by our DFT code, on a shifted 2×2×2 mesh, with the ions' part from the harmonic modes at Γ. One soft mode can dominate that part in a cell.", "known_error": "These weren't themselves checked against measurements. In 356 oxide cells both constants were a median 2% above those of a method in VASP, whose static constant erred by about 25% against measured oxides. That one was 1.6 to 1.8 times too high for five of nine films with much La or Zr, and only 0.4 to 0.6 of the four highest measured constants, those of Nb₂O₅, SrTa₂O₆, LaLuO₃ and a bismuth borate.", "electronic_dielectric_constant": 4.58, "static_dielectric_constant": 21.3, "mean_born_charges_e": {"O": -2.5, "Si": 3.76, "Ti": 4.84, "Zr": 5.31}}, "run_times": ["r²SCAN+rVV10 relaxation, perturbation theory with a field and Allen–Feldman sums in our DFT code (102 atoms): 561 s on 16 vCPUs (AMD EPYC)."]}